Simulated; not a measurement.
{"step": "Si• + H₂O → Si–OH + H", "site": "a dangling bond on Si, backed by two C and one O", "place": "0.8 Å into the 3C-SiC from interface 1, 3C-SiC(001) under SiO₂", "stack": "SiO₂ on 3C-SiC(001)", "series": ["a molecule that passivates one dangling bond and frees an H atom (at H171, a dangling bond on Si, backed by two C and one O) in a stack of SiO₂ on 3C-SiC(001), by the molecule"], "model": "The clean cell has 270 atoms and is 11.1 × 11.1 Å in the plane. It repeats 14 Å of 3C-SiC and 11 Å of amorphous SiO₂, with no vacuum. In the plane the 3C-SiC has r²SCAN's lattice constant (a = 4.357 Å). The film is one small, fully bonded network of about 2.2 g/cm³, which stands in for the glass. Interface 1 has 24 Si–O bonds to the film. Interface 2 has 25 Si–O bonds to the film. The cell is one of 48 networks that were annealed by switching bonds under a model of springs, with four H atoms on chosen sorts of site. The learned potential PET-MAD relaxed the lowest, and r²SCAN chose among eight for a low energy, a clean gap, a small field in the channel and a usual density. The cell was aged until 47 anneals and pushes with PET-MAD proposed nothing that r²SCAN put 0.01 eV lower. r²SCAN then relaxed its atoms and its period. A real interface has many local structures, and this is only one.", "method": "Plane-wave PAW DFT in our DFT code, with waves that fade out about a cutoff of 510 eV and end at 561, the one k-point (¼, ¼, ¼) and 0.01 eV of Gaussian smearing. A model of springs sketched routes for this step, with its possible partners and the sides from which they meet. PET-MAD and another learned potential followed those, and proposed 7 routes. The meta-GGA r²SCAN took a single point at each one's top, and relaxed the ends of each, with all atoms free in a fixed lattice. It ran a climbing-image nudged elastic band of five inner images on 5 of them, and the one with about the lowest top is given, with a preference for the named bonds and for low ends. The screened hybrid HSE06 then relaxed that route's ends and band again. The values in the double range-separated hybrid HISS and the long-range corrected hybrid LC-ωPBE are single points on HSE06's structures. The values in r²SCAN+rVV10 and the GGA RPBE are single points on r²SCAN's structures. The periodic images of each stage's fitted dipole are removed by this study's own model of layered dielectrics. Every functional's start, top and end were solved with a search for lower electronic states. This is one step at one site of one model, and another mechanism can be lower. The energies have no vibrations, tunnelling or temperature.", "known_errors": "Against 10 measured activation energies of H₂'s reaction with dangling bonds and of the H's loss, with zero-point terms, HSE06 was 0.35 eV off on average (16% of their size). That missed our marks, but beat predicting no change between like cases. The others' mean misses were: HISS 0.36 eV (17%), r²SCAN 0.39 eV (18%). At the Si and Ge of a channel, its barriers counted from H₂ in the gas were on average 0.33 eV too low (21%), and its energies to free an H atom 0.48 eV too high (18%). Some of the measured barriers count from H₂ dissolved in the oxide, which could move that first error by 0.1 eV (6%) either way. Those are all in Si, SiGe, SiC or SiO₂, and no other material's, passivant's or step's energy was checked. In 162 cases drawn at random, a wider search from another seed found a top over 0.1 eV lower in r²SCAN for 11, by up to 1.05 eV (65% of its barrier). In 124 cases, VASP's r²SCAN barrier on the same structures differed by 0.01 eV on average (0.9%). A site alone was relaxed once from the clean stack's structure, with no search for lower forms. ", "notes": ["In HSE06 and r²SCAN the step between the relaxed ends differs from its name, as Si160–O271 also forms.", "In HSE06 and r²SCAN the top still has the end's bonds unstretched. They change between other images, where a top of their own wasn't climbed, and could be higher.", "In r²SCAN the path passes a well of at least 0.58 eV, so it is more than one step, and only one of its tops was climbed.", "In r²SCAN another route's end, with the products placed otherwise, lies 0.68 eV under this one's, so the barrier from there is that much higher."], "conventions": "The reaction energy is the end's less the start's. Each is this route's own local minimum, with the reactants or the products side by side, and their lowest form can lie well under it. Atoms keep their numbers in the clean stack, but for added ones and the site's own H, which follow those, and z runs across the layers. Each near atom is given in one periodic image, so a bond may cross the cell's edge. An IAO charge is an atom's charge in our DFT code's intrinsic atomic orbitals.", "bonds_in_HSE06": {"broken": ["O271–H273"], "formed": ["Si159–O271", "Si160–O271"]}, "barrier_eV": {"HSE06": 2.45, "HISS": 2.59, "LC-ωPBE": 2.59, "r²SCAN": 2.35, "r²SCAN+rVV10": 2.33, "RPBE": 2.56}, "reverse_barrier_eV": {"HSE06": 0.71, "HISS": 0.95, "LC-ωPBE": 1.01, "r²SCAN": 0.65, "r²SCAN+rVV10": 0.64, "RPBE": 0.4}, "reaction_energy_eV": {"HSE06": 1.74, "HISS": 1.64, "LC-ωPBE": 1.58, "r²SCAN": 1.7, "r²SCAN+rVV10": 1.69, "RPBE": 2.17}, "eV over the neutral dangling bond alone and H₂O in the gas": {"start": {"HSE06": -0.08, "HISS": -0.15, "LC-ωPBE": -0.1, "r²SCAN": -0.32, "r²SCAN+rVV10": -0.54, "RPBE": 0.31}, "top": {"HSE06": 2.37, "HISS": 2.44, "LC-ωPBE": 2.49, "r²SCAN": 2.03, "r²SCAN+rVV10": 1.78, "RPBE": 2.87}, "end": {"HSE06": 1.66, "HISS": 1.49, "LC-ωPBE": 1.48, "r²SCAN": 1.38, "r²SCAN+rVV10": 1.14, "RPBE": 2.48}}, "agreement_of_the_functionals": {"spread_of_the_barrier": "0.26 eV, or 11% of HSE06's barrier", "all_give_the_reaction_energy_one_sign": true}, "paths": {"HSE06": {"distance_along_it_angstrom": [0.0, 2.26, 4.4, 7.95, 11.15, 13.2, 14.24], "uncorrected_energy_eV": [0.0, 0.04, 0.03, 1.02, 1.05, 2.48, 1.74], "lengths_angstrom": {"Si159–O271": [4.99, 4.69, 4.78, 3.1, 1.68, 1.65, 1.64], "Si160–O271": [6.48, 6.72, 6.69, 4.71, 2.96, 1.98, 1.98], "O271–H273": [0.96, 0.96, 0.96, 0.96, 0.99, 2.27, 2.34]}}, "r²SCAN": {"distance_along_it_angstrom": [0.0, 2.31, 4.84, 6.88, 9.08, 10.39, 11.37], "uncorrected_energy_eV": [0.0, 0.17, 1.68, 1.74, 1.15, 2.38, 1.7], "lengths_angstrom": {"Si159–O271": [4.99, 3.96, 2.99, 1.79, 1.65, 1.65, 1.64], "Si160–O271": [6.54, 5.88, 4.86, 3.33, 2.51, 2.0, 1.98], "O271–H273": [0.96, 0.97, 0.96, 1.0, 1.31, 2.3, 2.34]}}}, "hydrogen's_vibrations_in_r²SCAN": {"moving_atoms_with_all_others_held": ["H273"], "harmonic_modes_per_cm": {"start": [420, 1140, 3681], "top": ["1754i", 504, 862], "end": [486, 546, 723]}, "zero_point_energy_to_add_eV": {"barrier": {"H": -0.24, "D": -0.17}, "reverse_barrier": {"H": -0.024, "D": -0.017}, "reaction_energy": {"H": -0.216, "D": -0.153}}}, "rates": {"about": "Estimates as (kT/h) exp(−barrier/kT), with any zero-point term above, and with no entropy or tunnelling. They are for atoms that already lie as at that end, so the supply of a reactant isn't in them. A barrier under 0.15 eV has none, nor has a path with no top between its ends, or an end that is held or that lies over a dip. The isotope ratio is from the harmonic partition functions of the modes above. An error of 0.1 eV is a factor of 18 at 125 °C, and of 6 at 400 °C.", "forward at 125 °C": {"log10_per_second": {"HSE06": -15.1, "HISS": -16.8, "LC-ωPBE": -16.8, "r²SCAN": -13.8, "r²SCAN+rVV10": -13.5, "RPBE": -16.4}, "spread_in_decades": 3.3, "rate_over_that_with_D_for_every_moving_H": 7.7}, "forward at 400 °C": {"log10_per_second": {"HSE06": -3.4, "HISS": -4.4, "LC-ωPBE": -4.4, "r²SCAN": -2.7, "r²SCAN+rVV10": -2.5, "RPBE": -4.2}, "spread_in_decades": 1.9, "rate_over_that_with_D_for_every_moving_H": 3.3}, "reverse at 125 °C": {"log10_per_second": {"HSE06": 4.2, "HISS": 1.2, "LC-ωPBE": 0.4, "r²SCAN": 5.0, "r²SCAN+rVV10": 5.1, "RPBE": 8.2}, "spread_in_decades": 7.8, "rate_over_that_with_D_for_every_moving_H": 1.4}, "reverse at 400 °C": {"log10_per_second": {"HSE06": 8.0, "HISS": 6.2, "LC-ωPBE": 5.8, "r²SCAN": 8.5, "r²SCAN+rVV10": 8.5, "RPBE": 10.3}, "spread_in_decades": 4.5, "rate_over_that_with_D_for_every_moving_H": 1.4}}, "electrons_in_HSE06": {"gap of 3C-SiC, eV": 2.22, "start": {"iao_charges": {"O271": -0.77, "H272": 0.4, "H273": 0.4, "Si159": 1.02}, "hirshfeld_spins": {"Si159": 0.51}, "localised orbitals over the valence edge of 3C-SiC": [{"eV": -1.75, "spin": "down", "filling": 1.0, "largest_shares": {"O271": 0.23}}, {"eV": 1.11, "spin": "up", "filling": 1.0, "largest_shares": {"Si159": 0.45, "C146": 0.1, "C144": 0.08, "O225": 0.08}}, {"eV": 3.52, "spin": "down", "filling": 0.0, "largest_shares": {"Si159": 0.26, "C146": 0.05, "O225": 0.04, "C144": 0.04}}]}, "top": {"iao_charges": {"O271": -0.76, "H272": 0.37, "H273": 0.14, "Si159": 1.44}, "hirshfeld_spins": {"H273": 0.27, "O266": 0.11, "Si158": 0.06, "Si159": 0.04}, "localised orbitals over the valence edge of 3C-SiC": [{"eV": 2.85, "spin": "up", "filling": 1.0, "largest_shares": {"H273": 0.35, "O266": 0.11}}]}, "end": {"iao_charges": {"O271": -0.75, "H272": 0.38, "H273": 0.03, "Si159": 1.46}, "hirshfeld_spins": {"H273": 0.58}, "localised orbitals over the valence edge of 3C-SiC": [{"eV": -0.25, "spin": "up", "filling": 1.0, "largest_shares": {"H273": 0.2, "O264": 0.03}}, {"eV": 4.35, "spin": "down", "filling": 0.0, "largest_shares": {"H273": 0.33}}]}}, "ends_in_HSE06": {"start": [{"atom": "O271", "bonds_angstrom": {"H272": 0.959, "H273": 0.96}, "bond_angles_degrees": [104.3]}, {"atom": "H272", "bonds_angstrom": {"O271": 0.959}}, {"atom": "H273", "bonds_angstrom": {"O271": 0.96}}, {"atom": "Si159", "bonds_angstrom": {"O226": 1.625, "C146": 1.861, "C144": 1.862}, "bond_angles_degrees": [103.3, 107.8, 114.3]}], "end": [{"atom": "O271", "bonds_angstrom": {"H272": 0.986, "Si159": 1.639, "Si160": 1.982}, "bond_angles_degrees": [102.0, 107.6, 136.3]}, {"atom": "H272", "bonds_angstrom": {"O271": 0.986}}, {"atom": "H273", "bonds_angstrom": {}}, {"atom": "Si159", "bonds_angstrom": {"O226": 1.602, "O271": 1.639, "C146": 1.805, "C144": 1.835}, "bond_angles_degrees": [100.4, 105.4, 108.0, 110.6, 112.1, 119.7]}]}, "near_atoms_in_HSE06_angstrom": {"start": {"H273": [-4.12, 1.02, 0.8], "O266": [0.02, 0.62, 1.28], "O271": [-4.5, 0.92, 1.68], "O254": [1.78, -0.8, -1.28], "Si196": [-0.93, -0.31, 2.18], "Si179": [0.55, 2.13, 1.16], "O206": [-1.89, -1.22, 1.28], "Si158": [0.59, -1.6, -2.1], "O225": [0.93, 2.21, -0.41], "Si159": [-1.25, 0.88, -2.11], "O264": [-0.53, -2.36, -1.22], "O226": [-2.41, 0.13, -1.26], "H272": [-5.12, 1.65, 1.75], "C146": [-0.37, -0.4, -3.13], "O215": [-0.63, 3.19, 1.43], "Si160": [1.47, 2.69, -1.86], "O224": [-2.37, 3.14, -0.57], "Si168": [-3.73, -0.61, -1.88], "Si133": [0.87, 0.49, -4.17], "O219": [3.64, 0.83, 2.33], "C144": [-2.2, 2.14, -3.11], "Si187": [-1.64, 4.06, 0.53], "O237": [-4.61, -0.64, -0.51], "Si131": [-1.72, -1.27, -4.11], "C148": [0.4, 3.88, -2.9], "Si169": [-3.25, 3.13, -1.92], "Si191": [-2.68, 1.67, 4.03], "Si132": [-0.87, 3.04, -4.07], "O247": [-4.57, 2.41, -1.24], "O260": [-3.38, 2.92, 3.27], "Si192": [-5.3, -1.71, 0.51], "Si142": [-3.44, 1.27, -4.19], "O205": [4.1, 3.44, 2.5], "O241": [5.23, -0.72, 3.75]}, "top, those over 0.1 Å from the start": {"H273": [0.0, 0.0, 0.0], "O266": [-0.03, 0.58, 1.15], "O271": [-0.33, 1.78, -1.37], "Si179": [0.67, 2.11, 1.24], "O225": [1.53, 2.2, -0.08], "Si159": [-1.34, 0.81, -2.23], "H272": [-0.96, 2.47, -1.03], "O215": [-0.57, 3.15, 1.29], "Si160": [1.43, 2.63, -1.73], "O224": [-2.32, 3.21, -0.64], "O260": [-3.36, 2.83, 3.23], "O205": [3.87, 3.52, 2.53], "O241": [5.29, -0.62, 3.73]}, "end, those over 0.1 Å from the start": {"H273": [-0.21, -0.43, -0.4], "O266": [-0.02, 0.75, 1.41], "O271": [-0.29, 1.7, -1.37], "Si179": [0.65, 2.22, 1.33], "O225": [1.45, 2.33, -0.04], "Si159": [-1.34, 0.79, -2.25], "H272": [-0.89, 2.34, -0.93], "O215": [-0.58, 3.29, 1.37], "Si160": [1.43, 2.63, -1.7], "O224": [-2.28, 3.18, -0.63], "O219": [3.54, 0.86, 2.33], "O260": [-3.37, 2.87, 3.18], "O205": [4.01, 3.48, 2.56], "O241": [5.25, -0.59, 3.72]}}, "other_routes_in_r²SCAN": ["Its top lies 0.29 eV over the given one's, and in it Si160–O271 also forms.", "Its top lies 0.15 eV over the given one's, and in it Si160–O271 also forms.", "Its top lies 0.29 eV over the given one's, and in it Si160–O271 also forms.", "Its top lies 0.15 eV over the given one's, and in it Si160–O271 also forms."], "run_times": ["r²SCAN relaxation in our DFT code (270 atoms): 36 s on 16 vCPUs (AMD EPYC).", "r²SCAN single point with a search for lower states in our DFT code, 2 runs (269 to 270 atoms): 91 to 575 s each on 16 vCPUs (AMD EPYC, Intel Xeon).", "sketches of the reaction's routes from a model of springs: 4 s on 2 vCPUs (AMD EPYC).", "searches for saddles and their ends with a learned potential, and not DFT (272 atoms): 120 s on one shared H100.", "r²SCAN single point in our DFT code, 7 runs (272 atoms): 53 to 171 s each on 16 vCPUs (AMD EPYC, Intel Xeon).", "r²SCAN relaxation of a reaction's end in our DFT code, 15 runs (269 to 272 atoms): 137 to 1,239 s each on 16 vCPUs (AMD EPYC, AMD EPYC 9755, Intel Xeon, Intel Xeon 6975P-C, Intel Xeon Platinum 8259CL).", "search of the reaction's routes with the learned potential PET-MAD (272 atoms): 1,094 s on 16 vCPUs (Intel Xeon).", "r²SCAN elastic band in our DFT code, 3 runs (272 atoms): 5,085 to 6,241 s each on 16 vCPUs (Intel Xeon, Intel Xeon Platinum 8488C).", "r²SCAN elastic band in our DFT code, 2 runs (272 atoms): 126 to 133 s each on one H100.", "r²SCAN single point with a search for lower states in our DFT code, 3 runs (272 atoms): 12 to 18 s each on one H100.", "HSE06 relaxation in our DFT code (270 atoms): 219 s on 16 vCPUs (AMD EPYC).", "HSE06 single point with a search for lower states in our DFT code (270 atoms): 30 s on one H200.", "HSE06 relaxation of a reaction's end in our DFT code, 2 runs (272 atoms): 21 to 22 s each on one H100.", "HSE06 elastic band in our DFT code (272 atoms): 391 s on one H100.", "HSE06 single point with a search for lower states in our DFT code, 4 runs (269 to 272 atoms): 29 to 38 s each on one H100.", "HSE06 relaxation of a reaction's end in our DFT code (269 atoms): 723 s on 16 vCPUs (Intel Xeon).", "HISS single point with a search for lower states in our DFT code, 4 runs (269 to 272 atoms): 43 to 51 s each on one H100.", "HISS single point with a search for lower states in our DFT code (270 atoms): 49 s on one H200.", "RPBE single point with a search for lower states in our DFT code, 3 runs (272 atoms): 11 to 13 s each on one H100.", "RPBE single point with a search for lower states in our DFT code, 2 runs (269 to 270 atoms): 87 to 201 s each on 16 vCPUs (AMD EPYC, Intel Xeon).", "r²SCAN+rVV10 single point with a search for lower states in our DFT code, 3 runs (272 atoms): 12 to 17 s each on one H100.", "r²SCAN+rVV10 single point with a search for lower states in our DFT code, 2 runs (269 to 270 atoms): 84 to 141 s each on 16 vCPUs (AMD EPYC).", "LC-ωPBE single point with a search for lower states in our DFT code, 5 runs (269 to 272 atoms): 64 to 70 s each on one H100.", "r²SCAN displacements of hydrogen in our DFT code, 3 runs (272 atoms): 378 to 558 s each on 16 vCPUs (AMD EPYC 9755, Intel Xeon 6975P-C)."]}